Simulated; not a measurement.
{"formula": "Tl2TeI6", "space_group": "P2_1/c", "property": "orbital make-up of the electronic states", "method": {"name": "r²SCAN+rVV10, with Löwdin's projections of the states", "program": "our DFT code", "known_error": "In our tests on 61 crystals, our DFT code and VASP agreed within 0.05 eV on a centre and 1 point on a share nine times in ten, but another choice of orbitals often changes a share by 10 to 60% of itself, and typically moves a centre by 0.1 eV, or by 0.3 for an early metal's d and 0.7 for a metal's p."}, "notes": ["Our DFT code projects the states on free atoms' orbitals, made orthogonal by Löwdin's method, and our own script averages over energy, so counts and shares are approximate.", "A shell's centre is the mean energy of the middle 80% of its filled states, over all its element's atoms, and its marks are the means around their 10% and 90% points. Its count includes its share of the bonds, so a formally empty shell has one too.", "Energies are from the valence-band top, and states are counted down to −17 eV. A shell may have gaps between its marks, so its centre is a mean and needn't be a level. Weight in a distant band can pull a mark far out, and the centre too.", "The shares of the highest filled and the lowest empty state are means over any states that are degenerate with them. Those within 0.3 eV can differ, since a flatter band nearby can outweigh that state.", "The rest of the states lies in shells that aren't named, such as most elements' outer s, or in no orbital, as between the atoms.", "These states are calculated without spin–orbit coupling, which would split I 5p, Te 5p and Tl 6p.", "The remaining notes are on the crystal's structure and ground state.", "Without spin–orbit coupling, the gap in r²SCAN+rVV10 of a halide of Tl or Pb is typically about 10% too narrow.", "With spin–orbit coupling a gap in r²SCAN+rVV10 is usually too narrow, so it needn't be nearer the real one than the gap without."], "caution": "The crystal's structure or ground state is in some doubt; see the notes after the results.", "values": {"filled_shells": {"Tl 6s": {"electrons_per_atom": 2.0, "centre_eV": -3.9, "lower_mark_eV": -4.8, "upper_mark_eV": -0.6}, "Tl 6p": {"electrons_per_atom": 1.0, "centre_eV": null, "lower_mark_eV": null, "upper_mark_eV": -1.0}, "Te 5s": {"electrons_per_atom": 2.0, "centre_eV": -11.42, "lower_mark_eV": -13.6, "upper_mark_eV": -3.8}, "Te 5p": {"electrons_per_atom": 3.2, "centre_eV": null, "lower_mark_eV": null, "upper_mark_eV": -3.2}, "I 5p": {"electrons_per_atom": 5.2, "centre_eV": -1.46, "lower_mark_eV": -3.9, "upper_mark_eV": -0.4}}, "shares_within_0.3_eV_of_the_valence_band_top_percent": {"I 5p": 86, "Tl 6s": 9, "Te 5s": 3, "Tl 6p": 1, "the rest": 1}, "shares_within_0.3_eV_of_the_conduction_band_bottom_percent": {"I 5p": 47, "Te 5p": 44, "Tl 6p": 3, "the rest": 6}, "shares_of_the_highest_filled_state_percent": {"I 5p": 85, "Tl 6s": 11, "Te 5s": 3, "the rest": 1}, "shares_of_the_lowest_empty_state_percent": {"I 5p": 46, "Te 5p": 45, "Tl 6p": 1, "the rest": 8}}, "structure": {"cell": {"a": 7.682, "b": 8.34, "c": 13.541, "beta": 123.75}, "sites": [["Tl", "4e", 0.2903, 0.096, 0.753], ["Te", "2a", 0, 0, 0], ["I", "4e", 0.1619, 0.0061, 0.2553], ["I", "4e", 0.2266, 0.6947, 0.0394], ["I", "4e", 0.3616, 0.1917, 0.0443]], "relaxed_in": "r²SCAN+rVV10", "starting_structure": "a measured one from the Crystallography Open Database"}, "ground_state": {"method": "r²SCAN+rVV10", "program": "our DFT code", "energy_above_hull_meV_per_atom": 0, "magnetic_order": "none"}, "notes_on_the_results": {"notes": ["Part of Tl 6p lies far down, among the s bands, which pull its lower mark down to −12.2 eV, and can pull its centre too, which comes out at −3.62 eV, so neither is given as a value.", "Part of Te 5p lies far down, among the s bands, which pull its lower mark down to −9.2 eV, and can pull its centre too, which comes out at −4.39 eV, so neither is given as a value.", "The remaining notes are on the crystal's structure and ground state.", "Only estimates put some other structures of this formula higher, so one may still be lower. They rest partly on a stored DFT result in our DFT code's r²SCAN+rVV10, and partly on a structure that a learned potential relaxed, and DFT didn't.", "The ground state's band edges weren't searched for again with spin–orbit coupling, so its gap with that may be too wide."]}, "run_times": {"this_property": ["Our DFT code, r²SCAN+rVV10 single point with density of states (18 atoms, 36 k-points, 280-point k-mesh for the density of states): 72 s on 16 vCPUs (AMD EPYC)."]}}